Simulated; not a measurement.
{"formula": "BaSr3Pd8", "space_group": "R3m", "property": "optical response and colour of a metal", "method": {"name": "r²SCAN", "program": "dft", "known_error": "In our tests on 21 metals, its reflectance near 633 nm missed the measured one by 4 percentage points in the median, but by 19 to 28 in copper, TiN and AuAl₂, and in an earlier test by 38 in VN."}, "notes": ["The spectrum is that of independent particles, without local fields or spin–orbit coupling. The free electrons' damping isn't calculated, but taken as 0.1 eV. The transitions between bands are smeared by 0.1 eV, and their lifetimes, which would smooth peaks and dips, are left out.", "A reflectance is a flat surface's at normal incidence, and the colour is that of its mirror reflection in daylight. They and ε are means over polarisations. The film is free-standing and has that mean ε, and the sunlight is AM1.5G. The sphere is far smaller than the wavelength, and a value for a range is a mean over photon energy. The dip is the lowest clear local minimum from 390 to 750 nm, and its place is only rough.", "The lowest plasmon is taken as the first energy at which ε₁ rises through zero with an ε₂ under 2, or under 5 if that zero is sharp. The strongest peak of energy loss can lie far higher."], "values": {"unscreened_plasma_energy_of_free_electrons_eV": 2.52, "polarisation_of_plasmon_and_onset": "none, as they are those of the mean ε", "lowest_plasmon_eV": 7.96, "interband_onset_eV": null, "reflectance_percent": {"450 nm": 44, "550 nm": 59, "633 nm": 53, "650 nm": 52}, "permittivity_at_633_nm": {"ε1": 4.6, "ε2": 23}, "dip_in_reflectance": {"wavelength_nm": 670, "reflectance_percent": 51}, "interband_ε2": {"0.5 eV": 22, "0.75 eV": 24, "1 eV": 23, "1.25 eV": 25, "1.5 eV": 29, "2 eV": 24, "3 eV": 10, "5 eV": 6.1}, "colour_CIELAB": {"L*": 80, "a*": -7, "b*": 12, "C*": 14}, "sunlight_absorbed_by_an_opaque_piece_percent": 47, "daylight_through_a_10_nm_film_percent": 23, "width_of_hyperbolic_range_eV": 0.0, "absorption_of_a_small_sphere_in_water_um2_per_um3": {"400 to 700 nm": 19, "700 to 1350 nm": 4.4}, "mean_interband_ε2_from_800_to_2500_nm": 25}, "structure": {"cell": {"a": 5.585, "c": 27.37}, "sites": [["Ba", "3a", 0, 0, 0], ["Sr", "3a", 0, 0, 0.1253], ["Sr", "3a", 0, 0, 0.4997], ["Sr", "3a", 0, 0, 0.6244], ["Pd", "3a", 0, 0, 0.312], ["Pd", "3a", 0, 0, 0.8126], ["Pd", "9b", 0.1665, 0.8335, 0.3968], ["Pd", "9b", 0.1672, 0.8328, 0.8947]], "relaxed_in": "r²SCAN", "starting_structure": "a calculated one from the Alexandria database"}, "ground_state": {"method": "r²SCAN", "program": "dft", "energy_above_hull_meV_per_atom": 7, "magnetic_order": "none"}, "notes_on_the_results": {"notes": ["The free electrons' plasma energy is 2.52 eV (2.5 across c and 2.6 along c). The mean ε₁ first rises through zero at 0.40 eV, but with an ε₂ of 28 that is too damped to count as a plasmon. The lowest zero that is sharp, or has little loss, is the plasmon at 7.96 eV. By axis, the lowest plasmons are: 7.97 eV (a zero at 0.39 eV is too damped) across c and 7.96 eV (a zero at 0.42 eV is too damped) along c.", "Up to 8 eV, the mean ε₂ of the transitions between bands has a local peak of 30 at 1.4 eV. It is already over 1 at 0.3 eV, the lowest energy that is looked at, so no onset is given. A clear window, in which it stays under 1 just above the plasmon, is looked for only where the plasmon lies under 5 eV.", "The absorption of a small sphere of it in water has no strong, clear peak between 0.5 and 5 eV, but rises to 84 μm² per μm³ by 5 eV. The sphere's plasmon needs ε₁ near −3.5 and a small ε₂.", "From 3.19 eV to 3.40 eV, ε₁ is negative for one polarisation and positive for another. But to count as hyperbolic it has to be larger in size than ε₂ in both, and no such range is 0.05 eV wide. Within that stretch it comes nearest at 3.27 eV, where ε is −0.20 + 10i across c and 0.20 + 10i along c."]}, "run_times": {"this_property": ["r²SCAN single point with independent-particle optics (12 atoms, 256 k-points, 224 bands, k·p interpolation between the k-points): 4.7 min on 4 vCPUs (AMD EPYC)."]}}